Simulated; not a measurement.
{"subject": "A step of wet etching: the Ge–O bond of Ge(OGeH₃)₂(OH)–OGeH₃, attacked in water by H₃PO₄, with 3 further water molecules", "context": "The cluster is a free molecule that stands for one site of GeO₂, with no lattice to hold it. The etchant is met in hot phosphoric acid. Clusters and etchants are crossed systematically, so this needn't be a workable etch, and one step's rate isn't a film's etch rate.", "cluster_smiles": "[OH][Ge:1]([O][GeH3])([O][GeH3])[O:2][GeH3]", "etchant_smiles": "[OH:3]P(O)(O)=O", "numbered_atoms": "1 is the centre, 2 leaves it, and 3 or an atom like it attacks. Protons on N, O, S and halogens are free to move, so the names are of the starting forms.", "total_charge": 0, "method": {"search": "A learned potential (OrbMol-v2), with a correction for the solvent that we fitted to DFT, searched at random for the complexes, intermediates and saddles, with protons passing directly or by way of the other molecules. It kept only paths on which the named etchant breaks the named bond, though a water may bind the centre too, and which leave the cluster's other bonds whole. So an attack by another of the molecules, on another bond or on a capping group may be faster. Most of that search ran on a quicker network that we taught to copy the potential, which then refined the lowest. All structures are closed shells, so no path by way of radicals, or of the solid's own electrons and holes, was searched.", "structures_and_vibrations": "B3LYP-D4 in PySCF, in a C-PCM continuum of water with SMD's radii (but at least 2 Å for metals), then converged the lowest candidates, followed each saddle downhill to both its ends by relaxations in short steps, and gave the vibrations, by differences of its forces. Its basis is def2-SVP on H to F, and def2-TZVP on heavier atoms without the main groups' f functions, with diffuse functions on N, chalcogens and halogens. Every structure, vibration and energy here is from DFT or beyond. ", "energies": "Final energies are single points by PySCF, in the def2-TZVPD basis with density fitting, in SMD's continuum of water at 25 °C, with SMD18's radii for Br and I and at least 2 Å for each metal. Elements past Kr have def2's scalar-relativistic core potentials, and there is no other relativity, no spin–orbit coupling and no counterpoise correction. The second continuum is C-PCM, with 1.2 times the van der Waals radii (1.32 Å for H, and at least 2.4 Å for metals) and no surface tensions. The values in a vacuum are on the same structures. There most ions with two or more negative charges don't bind their last electrons, which only the basis holds in.", "charges_and_bond_orders": "Charges, Wiberg's bond orders (both in intrinsic atomic orbitals) and frontier levels are ωB97M-V's in SMD. Atoms are numbered by their lines in that point's own structure, and angles are in degrees.", "free_energies": "A free energy adds to each method's energy the zero-point and thermal terms of a rigid rotor and harmonic oscillator, with Grimme's free-rotor entropy for soft modes, at 1 mol/L. Each state is the lowest arrangement that was found for it, with no symmetry number or entropy of conformers, so values are for one bond. Changes of conformer and of hydrogen bonds, the moves of protons away from an intermediate's centre or within the reactants' and products' complexes, and a metal's uptake of water are all taken to be fast.", "barriers_and_rates": "The barrier is the largest rise in free energy along the path, from the separate reactants, their complex, or any intermediate that is reached before that rise's top. B3LYP-D4, with estimated thermal terms, judges which minima off the path are so reached. But where such a minimum seemed deep enough to raise the barrier, and its way in lay within about 30 kJ/mol of that top, ωB97M-V at 25 °C settles it for all methods. Every method's barrier is along the path that is lowest by ωB97M-V, which needn't be its own lowest. Rates are Eyring's, with no tunnelling or recrossing. The continuum is that of pure water at 25 °C at every temperature, which is a rough stand-in for a hot or concentrated bath, and its own entropy is counted in the energy. Bringing molecules together costs a gas's entropy here, so a barrier from the separate reactants probably grows too fast with temperature, by roughly 15 kJ/mol in 100 K, and these rates give no reliable activation energy."}, "known_errors": "These calculations missed their check against measurements, in every method. On 31 measured rates of molecules in water, ωB97M-V's barriers are 13 kJ/mol (17%) off on average, which is over a hundredfold in rate. It orders 49 of 53 clearly different pairs of molecules' rates rightly, but its differences are about as far off as the measured ones are large. Against 19 etch rates of Si, Ge and their compounds, each taken as one site's barrier, it's 27 kJ/mol (30%) off, and orders only 16 of 21 clear pairs rightly, so it doesn't predict selectivities. Its 22 activation energies are 30 kJ/mol (51%) too low on average. No molecule tested an oxidation, fluoride's attack on Si, or any bond of Si or Ge but Si–O, and nothing tested HfO₂, ZrO₂, a low-k film or any III–V compound but AlN. In our own tests, three new searches in place of the one, with an earlier and less thorough way of following them up, moved 102 barriers by 4 kJ/mol (6%) on average, 13 of them by over 10, and by at most 26. Converging and vibrating the structures again in a triple-zeta basis on every atom moved 21 smaller cases' barriers by 1.2 kJ/mol (1.4%) on average, and by at most 4. The forces leave out the grid's response. Adding it, on a finer grid, moved 34 structures' free energies by 0.3 kJ/mol on average (0.4% of a typical barrier), and by at most 3.", "separate_reactants": {"about": "The zero of every level is the cluster alone at 1 mol/L, and the etchant together with its waters at 1 mol/L, each in the continuum.", "cluster": {"centre": "Ge2", "centre's_charge": 1.75, "centre's_neighbours": [{"atoms": "Ge2–O7", "group": "O(Ge), which leaves", "length_ang": 1.76, "bond_order": 0.79, "charge": -0.94, "hydrogen_bonds_accepted": 0}, {"atoms": "Ge2–O1", "group": "OH", "length_ang": 1.778, "bond_order": 0.77, "charge": -0.87, "hydrogen_bonds_accepted": 0, "angle_from_the_leaving_atom": 104}, {"atoms": "Ge2–O3", "group": "O(Ge)", "length_ang": 1.765, "bond_order": 0.77, "charge": -0.95, "hydrogen_bonds_accepted": 0, "angle_from_the_leaving_atom": 112}, {"atoms": "Ge2–O5", "group": "O(Ge)", "length_ang": 1.765, "bond_order": 0.77, "charge": -0.95, "hydrogen_bonds_accepted": 0, "angle_from_the_leaving_atom": 112}], "highest_filled_eV": -10.648, "lowest_empty_eV": 0.566}, "etchant_with_its_waters": {"molecules": "H₃PO₄ + 3 H₂O", "highest_filled_eV": -11.023, "imaginary_modes_counted_as_real_per_cm": ["14i"]}}, "mechanism": "associative: the centre takes a new group, and the bond breaks afterwards", "lowest_path_found": [{"point": "the reactants' complex", "molecules": "Ge₄H₁₀O₄ + H₃PO₄ + 3 H₂O", "free_energy_at_25_C_kJ_per_mol": {"ωB97M-V": 4.7, "PBE0-D3(BJ)": -4.9, "r²SCAN-D4": -5.2, "LC-ωPBE-D3(BJ)": 1.6, "ωB97M-V in C-PCM": 5.8}, "energy_without_thermal_terms_by_ωB97M-V_kJ_per_mol": -65.2, "centre": "Ge2", "centre's_charge": 1.74, "centre's_neighbours": [{"atoms": "Ge2–O7", "group": "O(Ge), which leaves", "length_ang": 1.783, "bond_order": 0.71, "charge": -0.9, "hydrogen_bonds_accepted": 1}, {"atoms": "Ge2–O1", "group": "OH", "length_ang": 1.764, "bond_order": 0.81, "charge": -0.88, "hydrogen_bonds_accepted": 0, "angle_from_the_leaving_atom": 110}, {"atoms": "Ge2–O3", "group": "O(Ge)", "length_ang": 1.773, "bond_order": 0.75, "charge": -0.92, "hydrogen_bonds_accepted": 1, "angle_from_the_leaving_atom": 105}, {"atoms": "Ge2–O5", "group": "O(Ge)", "length_ang": 1.751, "bond_order": 0.82, "charge": -0.93, "hydrogen_bonds_accepted": 0, "angle_from_the_leaving_atom": 112}]}, {"point": "saddle 1", "what": "Between the two ends of its descents, Ge2–O13 forms.", "unstable_mode_per_cm": "65i", "that_mode_mostly_changes": ["Ge2–O13"], "free_energy_at_25_C_kJ_per_mol": {"ωB97M-V": 26.9, "PBE0-D3(BJ)": 26.1, "r²SCAN-D4": 17.8, "LC-ωPBE-D3(BJ)": 29.6, "ωB97M-V in C-PCM": 14.1}, "energy_without_thermal_terms_by_ωB97M-V_kJ_per_mol": -46.9, "centre": "Ge2", "centre's_charge": 1.71, "centre's_neighbours": [{"atoms": "Ge2–O7", "group": "O(Ge), which leaves", "length_ang": 1.799, "bond_order": 0.69, "charge": -0.88, "hydrogen_bonds_accepted": 2}, {"atoms": "Ge2–O1", "group": "OH", "length_ang": 1.779, "bond_order": 0.78, "charge": -0.86, "hydrogen_bonds_accepted": 0, "angle_from_the_leaving_atom": 116}, {"atoms": "Ge2–O3", "group": "O(Ge)", "length_ang": 1.776, "bond_order": 0.76, "charge": -0.9, "hydrogen_bonds_accepted": 1, "angle_from_the_leaving_atom": 114}, {"atoms": "Ge2–O5", "group": "O(Ge)", "length_ang": 1.789, "bond_order": 0.71, "charge": -0.94, "hydrogen_bonds_accepted": 0, "angle_from_the_leaving_atom": 101}, {"atoms": "Ge2–O13", "group": "O(P)", "length_ang": 2.426, "bond_order": 0.18, "charge": -1.02, "hydrogen_bonds_accepted": 0, "angle_from_the_leaving_atom": 81}]}, {"point": "intermediate 1", "what": "an adduct", "molecules": "Ge₄H₁₃PO₈ + 3 H₂O", "free_energy_at_25_C_kJ_per_mol": {"ωB97M-V": 21.5, "PBE0-D3(BJ)": 19.3, "r²SCAN-D4": 8.9, "LC-ωPBE-D3(BJ)": 22.5, "ωB97M-V in C-PCM": 5.0}, "energy_without_thermal_terms_by_ωB97M-V_kJ_per_mol": -51.7, "centre": "Ge2", "centre's_charge": 1.7, "centre's_neighbours": [{"atoms": "Ge2–O7", "group": "O(Ge), which leaves", "length_ang": 1.818, "bond_order": 0.66, "charge": -0.88, "hydrogen_bonds_accepted": 2}, {"atoms": "Ge2–O1", "group": "OH", "length_ang": 1.794, "bond_order": 0.75, "charge": -0.86, "hydrogen_bonds_accepted": 0, "angle_from_the_leaving_atom": 119}, {"atoms": "Ge2–O3", "group": "O(Ge)", "length_ang": 1.79, "bond_order": 0.73, "charge": -0.9, "hydrogen_bonds_accepted": 1, "angle_from_the_leaving_atom": 116}, {"atoms": "Ge2–O5", "group": "O(Ge)", "length_ang": 1.819, "bond_order": 0.65, "charge": -0.95, "hydrogen_bonds_accepted": 0, "angle_from_the_leaving_atom": 96}, {"atoms": "Ge2–O13", "group": "O(P)", "length_ang": 2.104, "bond_order": 0.35, "charge": -0.98, "hydrogen_bonds_accepted": 0, "angle_from_the_leaving_atom": 85}]}, {"point": "saddle 2", "what": "Between the two ends of its descents, H28 moves from O15 to O7 and H32 moves from O16 to O15.", "unstable_mode_per_cm": "614i", "that_mode_mostly_changes": ["O16–H32", "O15–H32"], "free_energy_at_25_C_kJ_per_mol": {"ωB97M-V": 40.4, "PBE0-D3(BJ)": 33.9, "r²SCAN-D4": 22.0, "LC-ωPBE-D3(BJ)": 38.3, "ωB97M-V in C-PCM": 45.6}, "energy_without_thermal_terms_by_ωB97M-V_kJ_per_mol": -40.5, "centre": "Ge2", "centre's_charge": 1.69, "centre's_neighbours": [{"atoms": "Ge2–O7", "group": "O(Ge), which leaves", "length_ang": 1.874, "bond_order": 0.57, "charge": -0.91, "hydrogen_bonds_accepted": 1}, {"atoms": "Ge2–O1", "group": "OH", "length_ang": 1.818, "bond_order": 0.7, "charge": -0.82, "hydrogen_bonds_accepted": 1, "angle_from_the_leaving_atom": 91}, {"atoms": "Ge2–O3", "group": "O(Ge)", "length_ang": 1.774, "bond_order": 0.77, "charge": -0.93, "hydrogen_bonds_accepted": 0, "angle_from_the_leaving_atom": 94}, {"atoms": "Ge2–O5", "group": "O(Ge)", "length_ang": 1.826, "bond_order": 0.65, "charge": -0.88, "hydrogen_bonds_accepted": 2, "angle_from_the_leaving_atom": 91}, {"atoms": "Ge2–O12", "group": "O(P)", "length_ang": 1.971, "bond_order": 0.45, "charge": -0.97, "hydrogen_bonds_accepted": 0, "angle_from_the_leaving_atom": 175}], "other_changing_bonds": [{"atoms": "O7–H28", "length_ang": 1.521, "bond_order": 0.19}, {"atoms": "O15–H28", "length_ang": 1.034, "bond_order": 0.65}, {"atoms": "O15–H32", "length_ang": 1.213, "bond_order": 0.42}, {"atoms": "O16–H32", "length_ang": 1.21, "bond_order": 0.42}]}, {"point": "intermediate 2", "what": "an adduct", "molecules": "Ge₄H₁₃PO₈ + 3 H₂O", "free_energy_at_25_C_kJ_per_mol": {"ωB97M-V": 15.2, "PBE0-D3(BJ)": 17.1, "r²SCAN-D4": 11.0, "LC-ωPBE-D3(BJ)": 17.3, "ωB97M-V in C-PCM": 16.8}, "energy_without_thermal_terms_by_ωB97M-V_kJ_per_mol": -68.4, "note": "It's the same molecule as intermediate 3, but for its conformer and any protons away from the centre, with a like group named as the one that leaves. So no saddle need be crossed between them.", "centre": "Ge2", "centre's_charge": 1.71, "centre's_neighbours": [{"atoms": "Ge2–O7", "group": "OH(Ge), which leaves", "length_ang": 1.99, "bond_order": 0.42, "charge": -0.78, "hydrogen_bonds_accepted": 0}, {"atoms": "Ge2–O1", "group": "OH", "length_ang": 1.8, "bond_order": 0.73, "charge": -0.82, "hydrogen_bonds_accepted": 1, "angle_from_the_leaving_atom": 89}, {"atoms": "Ge2–O3", "group": "O(Ge)", "length_ang": 1.763, "bond_order": 0.78, "charge": -0.93, "hydrogen_bonds_accepted": 0, "angle_from_the_leaving_atom": 87}, {"atoms": "Ge2–O5", "group": "O(Ge)", "length_ang": 1.801, "bond_order": 0.69, "charge": -0.89, "hydrogen_bonds_accepted": 2, "angle_from_the_leaving_atom": 89}, {"atoms": "Ge2–O12", "group": "O(P)", "length_ang": 1.911, "bond_order": 0.51, "charge": -0.96, "hydrogen_bonds_accepted": 0, "angle_from_the_leaving_atom": 178}]}, {"point": "saddle 3", "what": "Between the two ends of its descents, Ge2–O7 breaks.", "unstable_mode_per_cm": "71i", "that_mode_mostly_changes": ["Ge2–O7"], "free_energy_at_25_C_kJ_per_mol": {"ωB97M-V": 33.1, "PBE0-D3(BJ)": 33.5, "r²SCAN-D4": 27.5, "LC-ωPBE-D3(BJ)": 36.1, "ωB97M-V in C-PCM": 28.8}, "energy_without_thermal_terms_by_ωB97M-V_kJ_per_mol": -44.7, "centre": "Ge2", "centre's_charge": 1.73, "centre's_neighbours": [{"atoms": "Ge2–O7", "group": "OH(Ge), which leaves", "length_ang": 2.516, "bond_order": 0.15, "charge": -0.83, "hydrogen_bonds_accepted": 0}, {"atoms": "Ge2–O1", "group": "OH", "length_ang": 1.771, "bond_order": 0.79, "charge": -0.85, "hydrogen_bonds_accepted": 0, "angle_from_the_leaving_atom": 77}, {"atoms": "Ge2–O3", "group": "O(Ge)", "length_ang": 1.79, "bond_order": 0.72, "charge": -0.92, "hydrogen_bonds_accepted": 1, "angle_from_the_leaving_atom": 174}, {"atoms": "Ge2–O5", "group": "O(Ge)", "length_ang": 1.752, "bond_order": 0.8, "charge": -0.92, "hydrogen_bonds_accepted": 0, "angle_from_the_leaving_atom": 79}, {"atoms": "Ge2–O13", "group": "O(P)", "length_ang": 1.806, "bond_order": 0.64, "charge": -0.93, "hydrogen_bonds_accepted": 0, "angle_from_the_leaving_atom": 80}]}, {"point": "the products' complex", "molecules": "Ge₃H₉PO₇ + GeH₄O + 3 H₂O", "free_energy_at_25_C_kJ_per_mol": {"ωB97M-V": 17.9, "PBE0-D3(BJ)": 9.3, "r²SCAN-D4": 9.6, "LC-ωPBE-D3(BJ)": 16.4, "ωB97M-V in C-PCM": 17.2}, "energy_without_thermal_terms_by_ωB97M-V_kJ_per_mol": -50.7, "centre": "Ge2", "centre's_charge": 1.76, "centre's_neighbours": [{"atoms": "Ge2–O7", "group": "OH(Ge), which leaves", "length_ang": 3.638, "bond_order": 0, "charge": -0.85, "hydrogen_bonds_accepted": 1}, {"atoms": "Ge2–O1", "group": "OH", "length_ang": 1.755, "bond_order": 0.83, "charge": -0.88, "hydrogen_bonds_accepted": 0}, {"atoms": "Ge2–O3", "group": "O(Ge)", "length_ang": 1.759, "bond_order": 0.79, "charge": -0.9, "hydrogen_bonds_accepted": 1}, {"atoms": "Ge2–O5", "group": "O(Ge)", "length_ang": 1.749, "bond_order": 0.81, "charge": -0.93, "hydrogen_bonds_accepted": 0}, {"atoms": "Ge2–O13", "group": "O(P)", "length_ang": 1.8, "bond_order": 0.65, "charge": -0.94, "hydrogen_bonds_accepted": 0}]}], "barrier": {"at_25_C_kJ_per_mol": {"ωB97M-V": 40.4, "PBE0-D3(BJ)": 38.8, "r²SCAN-D4": 32.8, "LC-ωPBE-D3(BJ)": 38.3, "ωB97M-V in C-PCM": 45.6}, "range_over_the_methods_kJ_per_mol": 12.8, "that_range_as_percent_of_ωB97M-V's_barrier": 32, "by_ωB97M-V_it_runs": "from the separate reactants to saddle 2", "its_parts_by_ωB97M-V_kJ_per_mol": {"energy_in_a_vacuum": -58.9, "the_continuum": 18.3, "zero_point_energy": 10.0, "thermal_enthalpy": -9.4, "minus_T_times_entropy": 80.4}, "the_same_rise_by_the_structures'_B3LYP-D4_kJ_per_mol": 20.7}, "rates": [{"celsius": 25, "barrier_by_ωB97M-V_kJ_per_mol": 40.4, "log10_of_the_rate_per_second_with_1_mol_per_L_of_etchant": {"ωB97M-V": 5.7, "PBE0-D3(BJ)": 6.0, "r²SCAN-D4": 7.1, "LC-ωPBE-D3(BJ)": 6.1, "ωB97M-V in C-PCM": 4.8}, "log10_of_the_dilute_rate_constant_from_the_separate_reactants_by_ωB97M-V_L_per_mol_s": 5.7}, {"celsius": 80, "barrier_by_ωB97M-V_kJ_per_mol": 54.7, "log10_of_the_rate_per_second_with_1_mol_per_L_of_etchant": {"ωB97M-V": 4.8, "PBE0-D3(BJ)": 5.8, "r²SCAN-D4": 6.9, "LC-ωPBE-D3(BJ)": 5.1, "ωB97M-V in C-PCM": 4.0}}, {"celsius": 160, "barrier_by_ωB97M-V_kJ_per_mol": 75.3, "log10_of_the_rate_per_second_with_1_mol_per_L_of_etchant": {"ωB97M-V": 3.9, "PBE0-D3(BJ)": 4.7, "r²SCAN-D4": 5.9, "LC-ωPBE-D3(BJ)": 4.1, "ωB97M-V in C-PCM": 3.2}}], "other_minima": [{"point": "intermediate 3", "what": "an adduct", "molecules": "Ge₄H₁₃PO₈ + 3 H₂O", "free_energy_at_25_C_kJ_per_mol": {"ωB97M-V": 16.4, "PBE0-D3(BJ)": 18.3, "r²SCAN-D4": 12.2, "LC-ωPBE-D3(BJ)": 18.5, "ωB97M-V in C-PCM": 18.2}, "energy_without_thermal_terms_by_ωB97M-V_kJ_per_mol": -67.9, "note": "It's the same molecule as intermediate 2, but for its conformer and any protons away from the centre, with a like group named as the one that leaves. So no saddle need be crossed between them.", "centre": "Ge2", "centre's_charge": 1.71, "centre's_neighbours": [{"atoms": "Ge2–O7", "group": "O(Ge), which leaves", "length_ang": 1.801, "bond_order": 0.69, "charge": -0.89, "hydrogen_bonds_accepted": 2}, {"atoms": "Ge2–O1", "group": "OH", "length_ang": 1.8, "bond_order": 0.73, "charge": -0.82, "hydrogen_bonds_accepted": 1, "angle_from_the_leaving_atom": 119}, {"atoms": "Ge2–O3", "group": "O(Ge)", "length_ang": 1.763, "bond_order": 0.78, "charge": -0.93, "hydrogen_bonds_accepted": 0, "angle_from_the_leaving_atom": 119}, {"atoms": "Ge2–O5", "group": "OH(Ge)", "length_ang": 1.988, "bond_order": 0.42, "charge": -0.78, "hydrogen_bonds_accepted": 0, "angle_from_the_leaving_atom": 89}, {"atoms": "Ge2–O13", "group": "O(P)", "length_ang": 1.912, "bond_order": 0.51, "charge": -0.96, "hydrogen_bonds_accepted": 0, "angle_from_the_leaving_atom": 92}]}], "net_reaction": {"about": "That bond's reaction with the neutral reagent, between separate molecules in the continuum with no explicit water, each at 1 mol/L but for water, which is pure. Against eight measured equilibria, ωB97M-V's net reactions are 28 kJ/mol (109%) too favourable for the four in which HF replaces a borate's OH, and 6 (47%) off on average for the rest.", "smiles": "O=P(O)(O)O + [OH][Ge]([O][GeH3])([O][GeH3])[O][GeH3] >> O=P(O)(O)[O][Ge]([OH])([O][GeH3])[O][GeH3] + [OH][GeH3]", "free_energy_at_25_C_kJ_per_mol": {"ωB97M-V": -4.0, "PBE0-D3(BJ)": -7.7, "r²SCAN-D4": -4.9, "LC-ωPBE-D3(BJ)": -5.3, "ωB97M-V in C-PCM": 8.2}, "energy_without_thermal_terms_by_ωB97M-V_kJ_per_mol": -9.4}, "other_saddles_or_held_points": {"about": "These are the structures' own B3LYP-D4 energies, with no thermal terms, above the reactants' complex. None is on the paths above.", "list": [{"between": ["intermediate 3", "an adduct"], "is_a_saddle": true, "energy_kJ_per_mol": 30.9, "changing_bonds_ang": ["O–H 1.44", "O–H 1.31", "O–H 1.12", "O–H 1.06"]}, {"between": ["intermediate 2", "an adduct"], "is_a_saddle": true, "energy_kJ_per_mol": 33.7, "changing_bonds_ang": ["O–H 1.17", "O–H 1.56", "O–H 1.25", "O–H 1.02"]}, {"between": ["intermediate 3", "intermediate 1"], "is_a_saddle": true, "energy_kJ_per_mol": 34.2, "changing_bonds_ang": ["O–H 1.22", "O–H 1.20"]}, {"between": ["the reactants' complex", "intermediate 2"], "is_a_saddle": true, "energy_kJ_per_mol": 44.8, "changing_bonds_ang": ["Ge–O 2.50", "O–H 1.48", "O–H 1.04"]}, {"between": ["the products' complex", "an adduct"], "is_a_saddle": true, "energy_kJ_per_mol": 54.2, "changing_bonds_ang": ["Ge–O 2.92", "O–H 1.09", "O–H 1.38"]}]}, "starts_in_the_search": 9924, "series": ["Ge(OH)–OGeH₃, with OH or OGeH₃ on the centre, in which what changes is the number of OGeH₃ groups on the centre", "Ge(OGeH₃)₂(OH)–OGeH₃ with each etchant"], "structures_ang": {"the separate cluster": ["O -1.548 -0.489 -2.768", "Ge -0.684 -0.200 -1.242", "O -0.814 1.510 -0.822", "Ge 0.299 2.519 0.217", "O 1.008 -0.665 -1.431", "Ge 2.173 -1.325 -0.189", "O -1.523 -1.223 -0.080", "Ge -1.664 -1.020 1.730", "H -1.151 -0.009 -3.512", "H -0.377 3.896 0.221", "H 0.344 1.874 1.610", "H 1.679 2.535 -0.457", "H 2.332 -0.262 0.908", "H 3.459 -1.544 -0.996", "H 1.581 -2.634 0.355", "H -0.241 -1.040 2.308", "H -2.496 -2.236 2.153", "H -2.378 0.314 1.994"], "the reactants' complex": ["O 1.991 0.249 -1.123", "Ge 0.952 -1.129 -0.754", "O 1.404 -1.794 0.826", "Ge 0.321 -2.823 1.902", "O 1.130 -2.273 -2.068", "Ge 0.875 -4.085 -2.097", "O -0.737 -0.590 -0.568", "Ge -2.118 -0.668 -1.778", "O -0.648 3.511 1.917", "P 0.098 2.210 1.481", "O -1.009 1.094 1.381", "O 0.987 1.914 2.731", "O 0.872 2.331 0.205", "O 2.682 0.021 2.415", "O -0.741 3.129 -1.889", "O -2.209 4.359 0.050", "H -1.134 2.351 -2.314", "H -0.398 -1.845 2.841", "H 1.305 -3.743 2.632", "H -0.641 -3.575 0.974", "H -0.637 -4.331 -1.994", "H 1.457 -4.492 -3.456", "H 1.646 -4.677 -0.909", "H -1.692 0.172 -2.991", "H -3.283 -0.051 -0.998", "H -2.322 -2.148 -2.121", "H 1.657 1.047 -0.637", "H -0.913 0.438 0.613", "H 1.676 1.160 2.603", "H 2.274 -0.646 1.805", "H 3.468 0.346 1.948", "H -1.795 3.921 -0.740", "H -0.114 2.767 -1.220", "H -1.303 3.869 1.213", "H -3.099 3.982 0.120"], "saddle 1": ["O 1.823 0.242 -1.372", "Ge 0.647 -0.726 -0.452", "O 1.155 -1.595 1.011", "Ge 1.556 -3.393 0.992", "O 0.428 -2.107 -1.568", "Ge 0.576 -2.126 -3.375", "O -1.031 -0.084 -0.371", "Ge -2.490 -1.115 -0.856", "O 0.260 3.500 1.825", "P 0.168 1.946 1.894", "O -1.333 1.548 1.615", "O 0.477 1.664 3.399", "O 1.066 1.208 0.951", "O 1.004 -0.831 3.611", "O -1.106 2.299 -1.900", "O -0.531 4.470 -0.395", "H -1.997 2.323 -2.281", "H 0.262 -4.165 0.710", "H 2.071 -3.614 2.421", "H 2.642 -3.626 -0.065", "H 2.070 -2.259 -3.720", "H -0.225 -3.362 -3.808", "H -0.023 -0.823 -3.928", "H -2.472 -1.233 -2.383", "H -3.655 -0.264 -0.335", "H -2.353 -2.460 -0.136", "H 2.003 1.058 -0.874", "H -1.363 0.887 0.850", "H 0.704 0.674 3.566", "H 1.071 -1.089 2.654", "H 1.881 -1.007 3.986", "H -0.785 3.689 -0.959", "H -1.083 1.475 -1.365", "H -0.067 3.915 0.937", "H -1.348 4.981 -0.278"], "intermediate 1": ["O 1.958 0.227 -1.165", "Ge 0.638 -0.586 -0.262", "O 0.952 -1.635 1.153", "Ge 1.191 -3.448 0.997", "O 0.444 -1.952 -1.447", "Ge 0.856 -1.962 -3.203", "O -1.062 0.038 -0.425", "Ge -2.425 -0.995 -1.117", "O 0.322 3.384 1.870", "P 0.023 1.865 1.945", "O -1.472 1.622 1.530", "O 0.199 1.542 3.455", "O 0.917 1.024 1.064", "O 0.606 -0.943 3.719", "O -0.854 2.379 -1.966", "O -0.082 4.426 -0.397", "H -0.182 2.163 -2.631", "H 2.357 -3.714 0.037", "H -0.127 -4.087 0.542", "H 1.542 -3.836 2.444", "H 2.376 -2.168 -3.347", "H 0.072 -3.154 -3.778", "H 0.407 -0.633 -3.837", "H -2.390 -2.352 -0.407", "H -2.224 -1.088 -2.632", "H -3.660 -0.163 -0.742", "H 2.210 1.048 -0.716", "H -1.490 0.979 0.737", "H 0.339 0.528 3.637", "H 0.724 -1.212 2.764", "H -0.178 -1.423 4.028", "H -0.375 3.685 -0.998", "H -0.939 1.562 -1.425", "H 0.146 3.833 0.945", "H -0.822 5.052 -0.375"], "saddle 2": ["O 0.872 -1.257 1.343", "Ge -0.281 -0.697 0.053", "O -1.504 -1.791 -0.621", "Ge -1.479 -2.586 -2.257", "O -0.076 0.946 -0.718", "Ge -1.518 2.058 -1.008", "O -1.442 0.009 1.342", "Ge -3.088 -0.614 1.772", "O 1.727 0.604 -2.535", "P 2.137 -0.888 -2.167", "O 2.360 -1.701 -3.389", "O 1.061 -1.412 -1.201", "O 3.514 -0.794 -1.376", "O 3.171 0.080 1.120", "O -0.175 1.745 2.711", "O 1.537 2.193 1.061", "H 0.466 -1.082 2.208", "H -0.491 -3.761 -2.233", "H -2.931 -3.071 -2.410", "H -1.117 -1.533 -3.315", "H -1.071 2.872 -2.230", "H -2.730 1.167 -1.296", "H -1.685 2.925 0.245", "H -2.974 -2.102 2.145", "H -3.498 0.242 2.983", "H -4.032 -0.392 0.581", "H 1.007 0.914 -1.902", "H -0.764 1.060 2.209", "H -0.718 2.538 2.850", "H 3.447 -0.429 -0.446", "H 3.855 -0.120 1.778", "H 0.715 2.011 1.930", "H 2.392 -0.508 1.321", "H 1.044 1.849 0.268", "H 2.269 1.525 1.183"], "intermediate 2": ["O 0.940 -1.166 1.324", "Ge -0.180 -0.695 -0.004", "O -1.476 -1.770 -0.527", "Ge -1.604 -2.607 -2.143", "O -0.058 0.960 -0.705", "Ge -1.499 2.067 -1.021", "O -1.458 0.001 1.353", "Ge -3.150 -0.646 1.765", "O 1.772 0.647 -2.520", "P 2.148 -0.871 -2.236", "O 2.287 -1.645 -3.491", "O 1.080 -1.405 -1.251", "O 3.541 -0.860 -1.483", "O 3.346 0.023 0.997", "O -0.288 1.769 2.849", "O 1.694 2.322 1.044", "H 0.544 -0.994 2.193", "H -0.628 -3.793 -2.155", "H -3.070 -3.065 -2.161", "H -1.299 -1.580 -3.242", "H -1.020 2.899 -2.216", "H -2.693 1.166 -1.350", "H -1.703 2.905 0.246", "H -2.962 -2.121 2.127", "H -3.550 0.229 2.958", "H -4.003 -0.408 0.520", "H 1.058 0.954 -1.881", "H -1.077 0.712 1.972", "H -0.803 2.579 2.985", "H 3.521 -0.498 -0.543", "H 4.042 -0.262 1.609", "H 0.472 2.034 2.268", "H 2.529 -0.482 1.245", "H 1.136 1.940 0.333", "H 2.412 1.662 1.138"], "saddle 3": ["O 0.921 0.067 2.078", "Ge 1.079 0.133 0.315", "O 2.504 -0.937 0.151", "Ge 3.616 -0.962 -1.302", "O 1.486 1.586 -0.574", "Ge 2.493 3.006 -0.013", "O -0.946 1.555 0.775", "Ge -1.510 2.629 -0.598", "O -1.512 -2.040 0.998", "P -1.063 -1.999 -0.510", "O -2.176 -1.960 -1.493", "O -0.196 -3.285 -0.690", "O -0.144 -0.739 -0.687", "O -4.172 -0.160 -0.930", "O -3.081 -0.028 1.515", "O 1.854 -3.452 0.836", "H 0.205 0.662 2.356", "H 4.547 0.253 -1.187", "H 2.738 -0.906 -2.561", "H 4.360 -2.295 -1.156", "H 2.589 3.876 -1.271", "H 3.850 2.451 0.442", "H 1.728 3.685 1.132", "H -2.976 2.973 -0.288", "H -0.600 3.860 -0.552", "H -1.377 1.843 -1.910", "H -2.132 -1.291 1.280", "H 0.606 -3.392 -0.055", "H 2.182 -2.524 0.693", "H -3.473 -0.792 -1.228", "H -3.990 0.662 -1.412", "H -3.689 0.000 2.269", "H -3.631 -0.008 0.683", "H -1.703 1.030 1.123", "H 1.611 -3.502 1.774"], "the products' complex": ["O 0.816 0.443 1.538", "Ge 1.311 -0.019 -0.080", "O 2.580 -1.232 0.049", "Ge 4.389 -0.986 -0.192", "O 1.762 1.307 -1.127", "Ge 2.605 2.883 -0.735", "O -1.331 1.983 1.417", "Ge -1.657 2.859 -0.157", "O -1.464 -1.863 0.804", "P -1.180 -1.831 -0.741", "O -2.365 -1.539 -1.587", "O -0.580 -3.234 -1.069", "O -0.049 -0.767 -0.991", "O -4.376 0.076 -0.708", "O -3.138 -0.065 1.651", "O 1.652 -3.768 0.061", "H 0.022 1.060 1.513", "H 4.814 0.122 0.779", "H 4.594 -0.598 -1.661", "H 4.958 -2.364 0.161", "H 2.041 3.861 -1.772", "H 4.106 2.620 -0.921", "H 2.248 3.259 0.709", "H -3.041 3.518 -0.034", "H -0.520 3.882 -0.239", "H -1.612 1.833 -1.297", "H -2.104 -1.162 1.167", "H 0.303 -3.477 -0.600", "H 2.058 -2.865 0.119", "H -5.216 -0.395 -0.809", "H -3.692 -0.521 -1.101", "H -3.687 -0.289 2.418", "H -3.749 0.019 0.866", "H -2.029 1.307 1.589", "H 1.530 -4.057 0.979"], "intermediate 3": ["O -1.275 -1.505 0.051", "Ge -0.030 -0.376 -0.592", "O 0.860 -0.740 -2.070", "Ge 0.769 0.193 -3.635", "O 1.370 -1.401 0.379", "Ge 2.763 -2.400 -0.337", "O 0.410 1.086 0.363", "Ge 2.141 1.635 0.691", "O -3.555 1.531 -0.569", "P -2.227 1.862 -1.366", "O -1.360 2.810 -0.433", "O -2.585 2.529 -2.640", "O -1.424 0.548 -1.517", "O -0.839 0.683 2.861", "O -3.146 -0.129 1.440", "O 0.845 -1.475 2.916", "H -0.867 -2.221 0.563", "H 2.020 -0.291 -4.381", "H -0.526 -0.199 -4.360", "H 0.830 1.691 -3.305", "H 2.112 -3.425 -1.267", "H 3.675 -1.399 -1.045", "H 3.392 -3.024 0.915", "H 2.578 0.972 2.001", "H 1.986 3.156 0.814", "H 2.983 1.209 -0.515", "H -0.416 0.962 2.021", "H -2.549 -0.762 0.967", "H -3.440 0.926 0.229", "H -1.736 0.412 2.574", "H -0.608 2.291 -0.012", "H -3.915 -0.642 1.733", "H 1.219 -1.478 1.382", "H 0.178 -0.743 2.992", "H 0.367 -2.285 3.155"]}, "run_times": ["search by a learned potential (OrbMol-v2) plus a model of solvation (35 atoms): 776 s on 32 vCPUs (AMD EPYC).", "convergence of saddles, with the descents to their ends, by B3LYP-D4 in C-PCM water, in PySCF, 8 runs (35 atoms): 917 to 4,363 s each on 16 vCPUs (AMD EPYC, Intel Xeon).", "relaxation of the lowest candidates by B3LYP-D4 in C-PCM water, in PySCF, 7 runs (35 atoms): 828 to 1,674 s each on 16 vCPUs (AMD EPYC, Intel Xeon).", "vibrations by B3LYP-D4 in C-PCM water, in PySCF, 20 runs (35 atoms): 1,150 to 2,383 s each on 32 vCPUs (AMD EPYC, Intel Xeon).", "def2-TZVPD single points in PySCF, in four functionals in SMD water, and in ωB97M-V also in C-PCM and a vacuum, 14 runs (35 atoms): 869 to 1,555 s each on 16 vCPUs (AMD EPYC, Intel Xeon).", "search by a learned potential (OrbMol-v2) plus a model of solvation, 3 runs (17 to 20 atoms): 149 to 428 s each on 16 vCPUs (AMD EPYC, Intel Xeon).", "relaxation of the lowest candidates by B3LYP-D4 in C-PCM water, in PySCF, 2 runs (18 to 20 atoms): 326 to 526 s each on 8 vCPUs (AMD EPYC, Intel Xeon).", "vibrations by B3LYP-D4 in C-PCM water, in PySCF, 3 runs (17 to 20 atoms): 212 to 708 s each on 16 vCPUs (AMD EPYC).", "relaxation of the lowest candidates by B3LYP-D4 in C-PCM water, in PySCF, 3 runs (6 to 17 atoms): 22 to 276 s each on 4 vCPUs (AMD EPYC).", "search by a learned potential (OrbMol-v2) plus a model of solvation, 2 runs (6 to 8 atoms): 14 to 161 s each on 4 vCPUs (AMD EPYC).", "vibrations by B3LYP-D4 in C-PCM water, in PySCF, 2 runs (6 to 8 atoms): 29 to 79 s each on 4 vCPUs (AMD EPYC).", "def2-TZVPD single points in PySCF, in four functionals in SMD water, and in ωB97M-V also in C-PCM and a vacuum, 5 runs (6 to 20 atoms): 35 to 1,108 s each on 4 vCPUs (AMD EPYC, Intel Xeon)."]}